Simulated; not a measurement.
{"formula": "FeNbF6", "space_group": "P-1", "property": "effective masses", "method": {"name": "r²SCAN+U without spin–orbit coupling or phonons, as the bare bands' conductivity masses, averaged over each edge's carriers at 300 K", "program": "The DFT code and BoltzTraP2 26.3.1"}, "notes": ["A carrier's mass is the harmonic mean over directions.", "The distance to the next band is the least at one k-point, among the states within 0.1 eV of the edge.", "A density-of-states mass is that of one band with both spins which would hold as many carriers.", "The moments are held in their order, which a real crystal may have lost at 300 K. Another order, even of nearly the same energy, can halve or double a heavy mass.", "These masses can depend strongly on the U, and with the same U two codes differed by a quarter in one of our tests. Real carriers in such a crystal may hop as small polarons, which are left out.", "Coordinates of k are in the reciprocal axes of the conventional cell.", "The remaining notes are on the crystal's structure and ground state.", "r²SCAN+U can choose the wrong magnetic order, or give one to a crystal that really has none."], "caution": "Some of these results are doubtful; see the notes after them.", "structure": {"cell": {"a": 5.17, "b": 5.207, "c": 5.779, "alpha": 90.35, "beta": 119.18, "gamma": 118}, "sites": [["Fe", "1a", 0, 0, 0], ["Nb", "1g", 0, 0.5, 0.5], ["F", "2i", 0.1161, 0.2617, 0.7499], ["F", "2i", 0.1182, 0.3741, 0.2621], ["F", "2i", 0.5049, 0.1299, 0.2516]], "relaxed_in": "r²SCAN+U (U = 2.5 eV on Fe)", "starting_structure": "a measured one from the Crystallography Open Database"}, "values": {"electron_mass_mₑ": 9.6, "electron_masses_by_direction_mₑ": {"at 19° from the normal to the bc plane": 6.2, "at 45° from the normal to the ac plane": 8.8, "at 39° from a": 26}, "electron_density_of_states_mass_mₑ": 7.3, "effective_density_of_conduction_states_at_300_K_per_cm3": 5e+20, "conduction_bottom_at": "zone-boundary point k = (−0.5, 0.5, 0.5)", "distance_to_the_next_conduction_band_of_its_spin_eV": 0.06, "distance_to_the_conduction_bottom_of_the_other_spin_eV": 0.56, "hole_mass_mₑ": 7.5, "hole_masses_by_direction_mₑ": {"at 21° from the normal to the bc plane": 3.7, "at 20° from c": 14, "at 8° from b": 19}, "hole_density_of_states_mass_mₑ": 4.5, "effective_density_of_valence_states_at_300_K_per_cm3": 2.4e+20, "valence_top_at": "zone-boundary point k = (0, 0, 0.5)", "distance_to_the_next_valence_band_of_its_spin_eV": 1.24, "distance_to_the_valence_top_of_the_other_spin_eV": "over 3"}, "ground_state": {"method": "r²SCAN+U", "program": "dft", "energy_above_hull_meV_per_atom": 2, "magnetic_order": "ferrimagnetic"}, "notes_on_the_results": {"notes": ["Holes, whose edge lies at the zone-boundary point k = (0, 0, 0.5): 3.66 mₑ at 21° from the normal to the bc plane, 13.6 at 20° from c and 18.7 at 8° from b, with a harmonic mean of 7.49. Their density-of-states mass, that of one band with both spins which would hold as many carriers as all their valleys do, is 4.46 mₑ. At the edge's own wavevector, the next band of its spin lies 1.33 eV lower. Among the states within 0.1 eV of the edge, that vertical distance falls to about 1.24 eV. The other spin's edge lies about 3.37 eV lower.", "HSE06 puts the conduction bottom at Γ, so the electrons' masses may differ from these.", "The gap of these bands, 0.66 eV, is well under HSE06's, 2.16, but HSE06 can overstate the gaps of such compounds, so either may be the nearer.", "The remaining notes are on the crystal's structure and ground state.", "The crystal has moments on Nb, which has no U, and in our tests on such compounds the gap in r²SCAN+U was typically a third of HSE06's."], "on_the_method": {"known_error": "We have no test on magnets or on bands as narrow as its electrons' and holes', whose masses depend strongly on the functional and the U, and whose real carriers often hop as small polarons."}}, "run_times": {"this_property": ["r²SCAN+U single point with band energies, 4 runs (8 atoms, 392 k-points, spin-polarised): from 19 s (bands at 294 k-points) to 56 s (bands at 320 k-points) on 16 vCPUs (AMD EPYC), summing to 2.6 min.", "BoltzTraP2, band interpolation and Boltzmann transport (8 atoms, 3 bands, 480 irreducible k-points): 4 s on 4 vCPUs (AMD EPYC).", "Together these used 42 vCPU-minutes."]}}